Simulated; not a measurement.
{"formula": "MgSn2Te3", "space_group": "Fddd", "property": "electric field gradients and quadrupole couplings", "method": {"name": "r²SCAN+rVV10", "program": "dft", "known_error": "In our tests on 74 crystals, 83 quadrupole couplings of various elements lay typically 10% from the measured ones, and within 25% four times in five, though small ones can be far off."}, "notes": ["The gradients are for atoms at rest. Vzz is the tensor's principal value of largest size. A coupling is the size of eQVzz/h, for the isotope's tabulated quadrupole moment Q (Stone, IAEA, INDC(NDS)-0833, 2021). A site's number counts its element's sites in the structure's order.", "Spin–orbit coupling is left out, which can move the gradients at and beside Sn and Te. In our tests it moved some heavy elements' by next to nothing, and Bi's in Bi₂Se₃ by over half.", "The remaining notes are on the crystal's structure and ground state.", "Without spin–orbit coupling, a narrow gap in r²SCAN+rVV10 of a compound of Sb, Te, Hg or Tl can be too wide as well as too narrow."], "structure": {"origin_choice": 2, "cell": {"a": 8.781, "b": 12.455, "c": 26.364}, "sites": [["Mg", "16g", 0.125, 0.125, 0.0416], ["Sn", "16g", 0.125, 0.125, 0.3751], ["Sn", "16g", 0.125, 0.125, 0.5424], ["Te", "16e", 0.3576, 0.125, 0.125], ["Te", "32h", 0.1172, 0.368, 0.2115]], "relaxed_in": "r²SCAN+rVV10", "starting_structure": "a calculated one from the Alexandria database"}, "values": {"sites": {"Mg": {"Vzz_1e21_V_per_m2": 0.164, "asymmetry": 0.39, "Vzz_axis": "at 83° to its shortest bond (to Te)", "isotope": "25Mg", "quadrupole_coupling_size_MHz": 0.79, "highest_NQR_line_MHz": 0.23}, "Sn1": {"Vzz_1e21_V_per_m2": -3.15, "asymmetry": 0.08}, "Sn2": {"Vzz_1e21_V_per_m2": 2.65, "asymmetry": 0.28}, "Te1": {"Vzz_1e21_V_per_m2": 8.68, "asymmetry": 0.56}, "Te2": {"Vzz_1e21_V_per_m2": 10.0, "asymmetry": 0.48}}}, "ground_state": {"method": "r²SCAN+rVV10", "program": "dft", "energy_above_hull_meV_per_atom": 38, "magnetic_order": "none"}, "run_times": {"this_property": ["r²SCAN+rVV10 single point with electric field gradients (24 atoms, 48 k-points): 20 s on 16 vCPUs (AMD EPYC)."]}}